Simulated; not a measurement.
{"formula": "Pd2MnGa", "space_group": "I4/mmm", "property": "orbital make-up of the electronic states", "method": {"name": "r²SCAN, with Löwdin's projections of the states", "program": "our DFT code", "known_error": "In our tests on 61 crystals, our DFT code and VASP agreed within 0.05 eV on a centre and 1 point on a share nine times in ten, but another choice of orbitals often changes a share by 10 to 60% of itself, and typically moves a centre by 0.1 eV, or by 0.3 for an early metal's d and 0.7 for a metal's p."}, "notes": ["Our DFT code projects the states on free atoms' orbitals, made orthogonal by Löwdin's method, and our own script averages over energy, so counts and shares are approximate.", "A shell's centre is the mean energy of the middle 80% of its filled states, over all its element's atoms, and its marks are the means around their 10% and 90% points. Its count includes its share of the bonds, so a formally empty shell has one too.", "Energies are from the Fermi level, and states are counted down to −12 eV, or −17 for Ga 4s and Ga 4p. A shell may have gaps between its marks, so its centre is a mean and needn't be a level. Weight in a distant band can pull a mark far out, and the centre too.", "Densities of states are of both spins, and are converged to about 5%, except beside narrow peaks and in dips. Those at the Fermi level are averaged over about 0.1 eV, so beside a steep edge they take in its tail.", "The rest of the states lies in shells that aren't named, such as most elements' outer s, or in no orbital, as between the atoms. Most metals' empty p shells aren't projected on, so their neighbours' counts and shares take in part of that weight.", "The remaining notes are on the crystal's structure and ground state.", "r²SCAN can give a metal moments that are too large, or that the real one lacks, and can choose the wrong order."], "structure": {"cell": {"a": 4.489, "c": 5.805}, "sites": [["Pd", "4d", 0, 0.5, 0.25], ["Mn", "2a", 0, 0, 0], ["Ga", "2b", 0, 0, 0.5]], "relaxed_in": "r²SCAN", "starting_structure": "a calculated one from the Alexandria database"}, "values": {"filled_shells": {"Pd 4d": {"electrons_per_atom": 9.3, "centre_eV": -3.66, "lower_mark_eV": -5.4, "upper_mark_eV": -2.0}, "Mn 3d": {"electrons_per_atom": 5.4, "centre_eV": -3.42, "lower_mark_eV": -5.1, "upper_mark_eV": -1.6}, "Ga 4s": {"electrons_per_atom": 1.2, "centre_eV": -7.26, "lower_mark_eV": -9.0, "upper_mark_eV": -2.0}, "Ga 4p": {"electrons_per_atom": 2.5, "centre_eV": -3.74, "lower_mark_eV": -6.2, "upper_mark_eV": -0.6}}, "states_at_the_fermi_level_per_eV_per_atom": 0.38, "mean_states_per_eV_per_atom_in_ranges_from_the_fermi_level": {"−1.5 to 0 eV": 0.35, "−0.3 to 0 eV": 0.34, "0 to 0.3 eV": 0.36, "0 to 1.5 eV": 0.47}, "shares_at_the_fermi_level_percent": {"Pd 4d": 35, "Ga 4p": 32, "Mn 3d": 14, "Ga 4s": 3, "the rest": 15}, "states_at_the_fermi_level_per_eV_per_atom_of_its_element": {"Pd 4d": 0.27, "Mn 3d": 0.21, "Ga 4s": 0.053, "Ga 4p": 0.49}}, "ground_state": {"method": "r²SCAN", "program": "our DFT code", "energy_above_hull_meV_per_atom": 11, "magnetic_order": "antiferromagnetic"}, "notes_on_the_results": {"notes": ["Within 1.5 eV of the Fermi level the density of states, per eV and atom and averaged over about 0.1 eV, is highest (0.68) at +1.45 eV. Within 1.5 eV of the Fermi level it is lowest (0.24) at −1.25 eV.", "The remaining notes are on the crystal's structure and ground state.", "The crystal's relaxation began in space group Pmmn with 8 atoms in the primitive cell, and ended within 0.03 Å of the higher symmetry of space group I4/mmm."]}, "run_times": {"this_property": ["Our DFT code, r²SCAN single point with density of states (16 atoms, 7×7×7 k-mesh, 12×12×12 k-mesh for the density of states, spin-polarised): 73 s on 16 vCPUs (Intel Xeon)."]}}